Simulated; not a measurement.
{"property": "XPS core-level shifts at a defect", "host": "monoclinic HfO₂", "formula": "HfO2", "space_group": "P2_1/c", "defect": "Ta on a site of Hf next to Zr on a site of Hf", "symbol": "Ta_Hf–Zr_Hf(+1)", "charge": 1, "series": ["Core-level shifts of Zr in monoclinic HfO₂", "Core-level shifts of Ta in monoclinic HfO₂", "Core-level shifts of the host's atoms around a guest on a site of Hf next to Zr on a site of Hf in monoclinic HfO₂"], "method": "Every value is calculated by DFT, and not measured, in the plane-wave PAW program VASP 6.6.1. The cell has 144 sites, on a lattice from r²SCAN in our DFT code, with one mean-value k-point, a cutoff of 410 eV and the PAW files Hf_sv_GW, O, Ta_pv and Zr_sv. The start is the lowest state of this charge in an earlier search of many sites, shapes and spins, in r²SCAN and HSE06. Its relaxation is in the meta-GGA r²SCAN, as a closed shell. That state's bonds, charges and core levels are used to choose at most three atoms, within 5.5 Å of the defect. On that structure, r²SCAN, the screened hybrid HSE06 and the GGA PBEsol give each one's binding energy as the difference of two total energies (ΔSCF), without and with a whole core hole. Its electron leaves the cell, the valence electrons relax, and the atoms and the other core electrons are held. The hole has no spin, and there is no spin–orbit coupling. Such an energy holds a constant of the PAW file, so only its shift is given, from a reference in the same supercell. Our own code aligns each cell with the perfect one by its far atoms' core levels, and takes out the potential of a charged defect's images, as Kumagai and Oba's point charges (Phys. Rev. B 89, 195205) in the crystal's calculated static permittivity. Bader charges are from critic2, with the smooth valence density summed in the whole density's basins, so they can differ from all-electron ones. The warm-ups start from neutral atoms' density, which in a charged cell draws a harmless warning from VASP's mixer (BRMIX).", "definitions": "A positive shift is to a higher binding energy. It's that between two peaks of one sample, with one Fermi level, in the limit of few defects. A defect that moves the Fermi level also moves all the peaks together, which isn't counted. A charged defect's own potential is counted, with no screening by free carriers or by a nearby defect of the other sign. The initial-state part is from the Kohn–Sham core level in the ground state, and the screening part is the rest, which is negative where the electrons screen the hole better than at the reference. The final state is the one that an SCF with a closed shell reached, and there are no satellites, widths or intensities. Few atoms lie beside a dilute defect, so a shift doesn't show that its peak could be seen. A small v is a vacancy.", "lab_check": "This method missed its lab check, whose mark was a mean miss of 25%. On 36 shifts of a host's atom with one or two known bonds changed, r²SCAN's mean miss was 0.63 eV, or 56% of the measured shifts' mean size (59% in HSE06 and 52% in PBEsol). Of the 34 that were measured at 0.3 eV or more, it gave 33 the right sign and 1 almost no shift, but it gave the smaller shift of Si–H in silicon the wrong sign. All are lines of O, C, Si, Ge or As, so no metal's line was checked, and none was measured at a lone defect in a bulk crystal. They are of the same bond at a surface, at an interface or in a film, where its strain, screening and charge differ. Our shift was too large in 13 of the 14 where our defect was charged (mostly O–H), and too small in 15 of the 22 where it was neutral. On 6 shifts between two forms of a guest, mostly in heavily doped or implanted samples, r²SCAN's mean miss was 2.55 eV (89%), with every sign right. Most of that miss is from two shifts in SiO₂ between forms of opposite charge, which it made about 2.5 times too large.", "known_error": "In our tests in r²SCAN, a cell about twice as large moved 35 shifts at 16 charged defects by a mean 0.02 eV (1.5% of their mean size) and at most 0.08, and 12 shifts at 6 neutral ones by a mean 0.04 eV (6%) and at most 0.15, at a deep defect in silicon. A cutoff of 600 eV with harder PAW files for the light elements moved 20 shifts by a mean 0.01 eV (0.7%). Like atoms' core levels in the perfect cells differ by up to 0.04 eV, and mostly by under 0.01, so a shift of under 0.1 eV means little. Searching 61 defects again, with three times the random moves, found a lower state at 7 of their 183 stable charges (4%).", "notes": ["In our test on one pair of gas molecules, the frozen core of this PAW file for Ta made the Ta 4f shift 16% larger than all-electron ΔSCF's in PySCF."], "lines": [{"line": "Zr 3d", "atom": "Zr1", "which": "the defect's own Zr", "neighbours_in_r²SCAN": "7 O at 2.03 to 2.33 Å", "Bader_charge_in_r²SCAN_e": 2.66, "against": "the line of Zr_Hf(0) in the same crystal", "shift_eV": {"r²SCAN": 0.19, "HSE06": 0.18, "PBEsol": 0.18}, "agreement_between_methods": "The three methods agree on the sign. They span 0.01 eV, or 5% of their mean size.", "parts_in_r²SCAN_eV": {"initial_state": 0.18, "screening": 0.01}, "alignment_and_images_included_in_r²SCAN_eV": 0.12, "reference_sites_in_r²SCAN": [{"neighbours": "7 O at 2.05 to 2.26 Å", "Bader_charge_e": 2.66}]}, {"line": "Ta 4f", "atom": "Ta2", "which": "the defect's own Ta", "neighbours_in_r²SCAN": "7 O at 1.94 to 2.21 Å", "Bader_charge_in_r²SCAN_e": 2.94, "against": "the line of Ta_Hf(+1) in the same crystal", "shift_eV": {"r²SCAN": -0.02, "HSE06": -0.02, "PBEsol": -0.02}, "agreement_between_methods": "The three methods agree that it's within 0.1 eV of zero. They span 0.00 eV.", "parts_in_r²SCAN_eV": {"initial_state": -0.02, "screening": 0.0}, "alignment_and_images_included_in_r²SCAN_eV": 0.0, "reference_sites_in_r²SCAN": [{"neighbours": "7 O at 1.94 to 2.21 Å", "Bader_charge_e": 2.94}]}, {"line": "O 1s", "atom": "O6", "which": "the O whose bonds the defect changes most, or one of several such, which is on or near a site of its own, 2.1 Å from the nearest part of the defect", "neighbours_in_r²SCAN": "1 Ta at 2.05 Å, 2 Hf at 2.19 to 2.29 Å and 1 Zr at 2.33 Å", "Bader_charge_in_r²SCAN_e": -1.32, "against": "the line of O on the same kind of site in the perfect crystal", "shift_eV": {"r²SCAN": 0.38, "HSE06": 0.41, "PBEsol": 0.35}, "shift_from_the_mean_line_of_all_its_sites_eV": {"r²SCAN": 0.63, "HSE06": 0.67, "PBEsol": 0.59}, "agreement_between_methods": "The three methods agree on the sign. They span 0.06 eV, or 16% of their mean size.", "parts_in_r²SCAN_eV": {"initial_state": 0.52, "screening": -0.14}, "alignment_and_images_included_in_r²SCAN_eV": 0.14, "reference_sites_in_r²SCAN": [{"is_this_atom's": true, "share": 0.5, "neighbours": "4 Hf at 2.14 to 2.25 Å", "Bader_charge_e": -1.35, "shift_from_the_mean_eV": 0.24}, {"share": 0.5, "neighbours": "3 Hf at 2.04 to 2.14 Å", "Bader_charge_e": -1.29, "shift_from_the_mean_eV": -0.24}]}], "structure_in_r²SCAN": {"shape": "One Zr lies on a 7-fold site of Hf, with 7 O at 2.03 to 2.33 Å. One Ta lies on a 7-fold site of Hf, with 7 O at 1.94 to 2.21 Å. Those two atoms are 4.05 Å apart.", "largest_force_eV_per_Å": 0.02, "triplet_above_the_closed_shell_at_this_structure_and_k_point_eV": 4.34, "nearest_and_most_shifted_atoms": {"columns": "atom, x, y and z (Å from the defect's middle), Bader charge (e), and initial-state shift (eV; Hf 4f, O 1s, Ta 4f and Zr 3d) from its own site in the perfect crystal, or for one of the defect's own atoms from its reference", "rows": ["Zr1 0.220 -1.527 -1.309 +2.66 +0.18", "Ta2 -0.220 1.527 1.309 +2.94 -0.02", "O3 0.924 2.944 0.627 -1.24 +0.79", "O4 1.408 0.444 1.568 -1.25 +0.63", "O5 1.387 -3.027 -2.022 -1.29 +0.24", "O6 -0.848 0.104 -0.029 -1.32 +0.52", "O7 1.930 -0.422 -1.008 -1.29 +0.21", "O8 0.489 2.140 3.152 -1.27 +0.51", "O9 -1.742 2.589 2.238 -1.32 +0.51", "O10 -0.458 -0.038 -2.698 -1.35 +0.20", "O11 0.953 -2.169 0.610 -1.29 +0.21", "O12 -1.366 -2.624 -0.313 -1.35 +0.20", "O13 -1.332 2.529 -0.292 -1.33 +0.42", "O14 -1.269 -0.003 2.508 -1.34 +0.29", "O15 -0.939 -2.575 -2.946 -1.35 +0.17", "Hf16 2.668 -1.092 0.866 +2.66 +0.29"]}, "references": {"Ta_Hf(+1)": "One Ta lies on a 7-fold site of Hf, with 7 O at 1.94 to 2.21 Å.", "Zr_Hf(0)": "One Zr lies on a 7-fold site of Hf, with 7 O at 2.05 to 2.26 Å."}, "primitive_cell_Å": ["5.1136 0.0000 -0.0068", "0.0000 5.1816 0.0000", "-0.8647 0.0000 5.2237"], "supercell_matrix": [[-1, 2, -1], [1, 2, 1], [2, -1, -1]], "nearest_image_Å": 12.4}, "run_times": ["r²SCAN relaxation in VASP, with core levels and a triplet's single point, 3 runs (144 atoms): 491 to 1,395 s each on 16 vCPUs (AMD EPYC, Intel Xeon).", "r²SCAN relaxation of the perfect cell in VASP, with core levels and Bader charges (144 atoms): 341 s on 16 vCPUs (AMD EPYC).", "r²SCAN single point in VASP, and its Bader charges in critic2, 4 runs (144 atoms): 203 to 274 s each on 16 vCPUs (AMD EPYC, Intel Xeon).", "r²SCAN single points without a core hole and with each, in VASP, from a semilocal warm-up, 4 runs (144 atoms): 433 to 1,029 s each on 16 vCPUs (AMD EPYC, Intel Xeon).", "HSE06 single point without a core hole, in VASP, from a semilocal warm-up, 4 runs (144 atoms): 1,096 to 2,220 s each on 16 vCPUs (AMD EPYC, Intel Xeon).", "HSE06 single point with a core hole, in VASP, from a semilocal warm-up, 7 runs (144 atoms): 1,106 to 1,904 s each on 16 vCPUs (AMD EPYC, Intel Xeon).", "PBEsol single points without a core hole and with each, in VASP, from a semilocal warm-up, 4 runs (144 atoms): 313 to 719 s each on 16 vCPUs (AMD EPYC).", "PBEsol single point without a core hole, in VASP, from a semilocal warm-up (144 atoms): 222 s on 16 vCPUs (AMD EPYC)."]}